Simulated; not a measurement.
{"formula": "La8Sb4AsSe3", "space_group": "R-3m", "property": "orbital make-up of the electronic states", "method": {"name": "r²SCAN+rVV10, with Löwdin's projections of the states", "program": "our DFT code", "known_error": "In our tests on 61 crystals, our DFT code and VASP agreed within 0.05 eV on a centre and 1 point on a share nine times in ten, but another choice of orbitals often changes a share by 10 to 60% of itself, and typically moves a centre by 0.1 eV, or by 0.3 for an early metal's d and 0.7 for a metal's p."}, "notes": ["Our DFT code projects the states on free atoms' orbitals, made orthogonal by Löwdin's method, and our own script averages over energy, so counts and shares are approximate.", "A shell's centre is the mean energy of the middle 80% of its filled states, over all its element's atoms, and its marks are the means around their 10% and 90% points. Its count includes its share of the bonds, so a formally empty shell has one too.", "Energies are from the Fermi level, and states are counted down to −12 eV, or −17 for La 5d, Sb 5s, Sb 5p, As 4s, As 4p and Se 4p. A shell may have gaps between its marks, so its centre is a mean and needn't be a level. Weight in a distant band can pull a mark far out, and the centre too.", "Densities of states are of both spins, and are converged to about 5%, except beside narrow peaks and in dips. Those at the Fermi level are averaged over about 0.1 eV, so beside a steep edge they take in its tail.", "The rest of the states lies in shells that aren't named, such as most elements' outer s, or in no orbital, as between the atoms. Most metals' empty p shells aren't projected on, so their neighbours' counts and shares take in part of that weight.", "The d shell of La is wide enough to take in part of the neighbours' states, so its weight in the filled states and at the Fermi level can be too high.", "The f shell of La is empty in the free atom, so its count is mixed in from other states, and its weight in the filled states and at the Fermi level depends much on the projection.", "These states are calculated without spin–orbit coupling, which would split Sb 5p and Se 4p."], "values": {"filled_shells": {"La 5d": {"electrons_per_atom": 2.0, "centre_eV": null, "lower_mark_eV": null, "upper_mark_eV": -0.6}, "La 4f": {"electrons_per_atom": 0.2, "centre_eV": -2.05, "lower_mark_eV": -4.7, "upper_mark_eV": -0.2}, "Sb 5s": {"electrons_per_atom": 1.5, "centre_eV": -9.11, "lower_mark_eV": -9.3, "upper_mark_eV": -8.8}, "Sb 5p": {"electrons_per_atom": 3.7, "centre_eV": -2.28, "lower_mark_eV": -3.2, "upper_mark_eV": -1.6}, "As 4s": {"electrons_per_atom": 1.5, "centre_eV": -10.55, "lower_mark_eV": -10.6, "upper_mark_eV": -10.2}, "As 4p": {"electrons_per_atom": 3.8, "centre_eV": -2.59, "lower_mark_eV": -3.2, "upper_mark_eV": -1.7}, "Se 4p": {"electrons_per_atom": 4.5, "centre_eV": -4.22, "lower_mark_eV": -4.6, "upper_mark_eV": -3.3}}, "states_at_the_fermi_level_per_eV_per_atom": 0.4, "mean_states_per_eV_per_atom_in_ranges_from_the_fermi_level": {"−1.5 to 0 eV": 0.17, "−0.3 to 0 eV": 0.32, "0 to 0.3 eV": 0.43, "0 to 1.5 eV": 0.88}, "shares_at_the_fermi_level_percent": {"La 5d": 73, "La 4f": 12, "Sb 5p": 6, "Se 4p": 2, "As 4p": 1, "the rest": 4}, "states_at_the_fermi_level_per_eV_per_atom_of_its_element": {"La 5d": 0.58, "La 4f": 0.099, "Sb 5s": 0.002, "Sb 5p": 0.095, "As 4s": 0.002, "As 4p": 0.076, "Se 4p": 0.052}}, "structure": {"cell": {"a": 8.948, "c": 21.838}, "sites": [["La", "6c", 0, 0, 0.2474], ["La", "18h", 0.1647, 0.8353, 0.5797], ["Sb", "3a", 0, 0, 0], ["Sb", "9e", 0.5, 0, 0], ["As", "3b", 0, 0, 0.5], ["Se", "9d", 0.5, 0, 0.5]], "relaxed_in": "r²SCAN+rVV10", "starting_structure": "a calculated one from the Alexandria database"}, "ground_state": {"method": "r²SCAN+rVV10", "program": "our DFT code", "energy_above_hull_meV_per_atom": 12, "magnetic_order": "none"}, "notes_on_the_results": {"notes": ["Part of La 5d lies far down, among the s bands, which pull its lower mark down to −7.8 eV, and can pull its centre too, which comes out at −2.89 eV, so neither is given as a value.", "Within 1.5 eV of the Fermi level the density of states, per eV and atom and averaged over about 0.1 eV, is highest (2.94) at the upper end of that range. Within 1.5 eV of the Fermi level it is lowest (0.028) at −1.00 eV."]}, "run_times": {"this_property": ["Our DFT code, r²SCAN+rVV10 single point with density of states (16 atoms, 5×5×5 k-mesh, 9×9×9 k-mesh for the density of states): 63 s on 16 vCPUs (AMD EPYC)."]}}